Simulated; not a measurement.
{"formula": "KF", "space_group": "Fm-3m", "property": "sound speeds, the Debye temperature, and rough estimates of the thermal conductivity", "method": {"name": "Christoffel's equation for sound, starting from the crystal as relaxed in optB88-vdW", "program": "VASP 6.6.1", "run_in": "optB88-vdW", "by_quantity": ["Debye temperature, longitudinal speed of sound, transverse speed of sound: optB88-vdW, from the elastic constants"], "in_general": "The elastic constants, from strained cells in the ground state's own method, give the speeds and the Debye temperature. Cahill's model gives the conductivity of a glass, and Slack's formula a rough one for the crystal, with no scattering calculated and the anharmonicity guessed from Poisson's ratio. In our test on 51 measured crystals, with r²SCAN's elastic constants, Slack's was typically off by a factor of 2.6, either way. The ground state's own program gives the stresses. Our own scripts fit the elastic constants to them, and apply the published formulas."}, "structure": {"cell": {"a": 5.317}, "sites": [["K", "4a", 0, 0, 0], ["F", "4b", 0.5, 0.5, 0.5]], "relaxed_in": "optB88-vdW", "starting_structure": "a measured one from the Crystallography Open Database"}, "values": {"longitudinal_sound_speed_of_a_polycrystal_in_km/s": 4.84, "shear_sound_speed_of_a_polycrystal_in_km/s": 2.7, "Debye_mean_of_the_sound_speeds_in_km/s": 2.93, "highest_sound_speed_in_any_direction_in_km/s": 5.57, "lowest_sound_speed_in_any_direction_in_km/s": 2.2, "acoustic_impedance_of_a_polycrystal_in_MRayl": 12.4, "Debye_temperature_from_the_elastic_constants_in_K": 329, "least_lattice_thermal_conductivity_at_300_K_by_Cahill's_model_in_W/(m_K)": 0.74, "lattice_thermal_conductivity_at_300_K_by_Slack's_formula_in_W/(m_K)": 6.9}, "notes_on_the_results": {"notes": ["Sound, from the elastic constants by VASP's optB88-vdW: in a polycrystal 4.84 km/s lengthwise and 2.70 in shear, from a bulk modulus of 35.2 GPa, a shear modulus of 18.7 GPa and a density of 2.57 g/cm³. Its acoustic impedance is 12.4 MRayl.", "The three waves' speeds in km/s are 5.57, 2.20 and 2.20 along a. Over all directions they range from 2.20 to 5.57.", "Debye temperature: 329 K, from a mean speed of 2.93 km/s, which is over the single crystal's directions and weights the slowest waves most.", "Cahill's model gives 0.74 W/(m K) at 300 K for the conductivity that its lattice would have as a glass, which is roughly the least that it could have.", "Slack's formula gives 6.9 W/(m K) at 300 K, for 2 atoms in the primitive cell and a Grüneisen parameter of 1.62, which is only guessed from Poisson's ratio, 0.27. No scattering of phonons was calculated."]}, "run_times": {"this_calculation": ["The learned potential PET-OMat, finite-difference Hessian to precondition DFT's relaxation, 2 runs (2 atoms): 1 s each on 4 vCPUs (AMD EPYC).", "VASP, optB88-vdW relaxation in a fixed cell for the elastic constants, 2 runs (2 atoms, 8×8×8 k-mesh, 1 step): 18 to 30 s each on 16 vCPUs (AMD EPYC).", "Together these used 13 vCPU-minutes."]}}